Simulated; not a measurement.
{"film": "W", "face": "W(110)", "precursor": "WCl5", "co_reactants": ["Zn(C2H5)2"], "about": "A calculated cycle of thermal atomic layer deposition (ALD), in growth on one face of the film itself, so it says nothing of nucleation on another material. Its values are calculated, and use a measurement only where they say so. The precursor and the process may never have been tried, and volatility wasn't calculated. * marks an adsorbed species, (g) a gas and (s) a solid. Formulas show which atoms are joined, and no multiple bonds.", "caveat": "In rev-vdW-DF2's tests of this slab with Cl, CO and an adatom, a finer k-mesh than the energies' moved an energy of adsorption by up to 0.04 eV (2.1%), a wider cell (where the site was the same) by 0.010 eV (0.5%), and more held layers by 0.02 eV (0.8%), where the percentages are of those energies' mean size.", "series": ["Thermal ALD on W(110) with Zn(C2H5)2, in which the metal's precursor changes", "Thermal ALD on W(110) from WCl5, in which the co-reactant changes", "Thermal ALD from WCl5 and Zn(C2H5)2, in which the film or its face changes"], "conditions": "WCl5 at 10 Pa for 2 s, then Zn(C2H5)2 at 100 Pa for 10 s, each followed by 5 s in vacuum.", "method": {"slab": "The slab was cut from the crystal at rev-vdW-DF2's lattice (a = 3.172 Å), and is 6.7 Å thick, with its lowest 50% of atoms held.", "dft": "Plane-wave PAW DFT in our DFT code. Each adsorbed fragment and each step was calculated alone on a slab about 11 to 14 Å wide. Learned potentials proposed poses and paths, and rev-vdW-DF2 gave the structures and the adsorbates' harmonic vibrations. r²SCAN+rVV10, optB88-vdW and RPBE are single points on those. optB88-vdW is close kin to rev-vdW-DF2, so their agreement shows little. RPBE has no dispersion, and can leave a molecule unbound on those structures, which acts as a false barrier to its landing, so its kinetics means little for bulky precursors.", "network": "The steps were listed by rule: the loss of each ligand, the scissions of small fragments, chosen transfers of H and of ligands, and the ways to volatile products. A step outside that list may be faster. A metal complex or silane that any of our cycles doses is taken only in the pose in which it lands, even where a step makes it on the face. Some have a form that is lower by 0.2 to about 2 eV, so such a step can be far too slow. No step here joins C* to C2*, which can matter. The co-reactant by itself runs on all this cycle's steps, which depend on the precursor's ligands, so its own deposit, and whether growth counts as self-limited, can differ greatly between cycles on one face.", "rates": "Harmonic transition-state theory, on the adsorbates' own modes less a saddle's lowest, with those under 50 cm⁻¹ raised to that, and ideal gases with their full entropy. There's no tunnelling, and equivalent paths count once. Diffusion and a molecule's landing in its adsorbed state are assumed to have no barrier. An atom joins or leaves a solid, with no barrier, as a bare adatom. On a flat face a lone one usually lies well above the solid, so the last ligand may leave more easily at a real step or island. A metal atom can also do so with one of the face's O, as at a kink, and in a further run with one halogen. Either can give etching, which may or may not be real. Where DFT's layers of a compound film's own elements, or of Al or Zn, gather into islands, atoms also pass straight between those and the solids, which can speed etching as well as growth, though a step's values are a lone adatom's. Other atoms first have to leave theirs.", "simulation": "Our own mean-field rate equations, with 15 sites a nm² and nothing fitted to measurements, ran from the clean face for up to 100 cycles. Residues can go on building up for thousands, so even a growth that isn't marked as still changing may later fall, or stop. By-products never return, one with a metal, Si or B but no C or H leaves no faster than its vapour pressure in that functional allows (where it isn't also a reactant, and the calculated solids and 100 Pa of O2 can make it up; RPBE's is often many powers of ten above the others', and can give false etching), and the face keeps its structure. In a cycle, residues stay on top and block the face, and a solid that their chemical potentials favour is only noted. The precursor was also run by itself, on the steps that all its cycles on this face share, and once more with its metal's carbides, nitrides, oxides and phosphides free to grow and one atomic layer of the film within reach. Any carbon of its own can also become graphite, with no barrier, in a third such run, and in no other. In those three its own O, and its N except on a nitride, are crowded as its other fragments are. No other solid has a surface of its own, so the model can miss the growth of an oxide that ends a real window. The cycles ended sooner only where they repeated exactly, or were very slow to integrate. Any others are marked as still changing if their deposit varied by over 5% plus 0.005 atoms a nm² in the last 30, unless they swing. A swing's mean can depend on the time steps. Bare foreign adatoms that are under 1e-20 a site name no solid, unless the face also holds islands of them, or bare carbon chains.", "crowding": "A fragment's binding weakens as in DFT's layers of it, or of one with the same two or more atoms other than H, and steeply beyond the densest, which a small cell can make too sharp for a large ligand. Any other, and NH3, is raised by the layer's spreading pressure times its van der Waals footprint, and if it's volatile by at most its binding. Any attraction in DFT's layers is left out, unless single atoms gather into islands. A gas with a calculated vapour pressure counts as volatile above 1e-4 Pa, a sharp switch that can itself start or stop the growth. Only this cycle's own layers lend their curves, so another cycle on this face may crowd the same fragment differently. A molecule that may lie on top of the layer takes almost no room, so one that evaporates slowly can pile up past a layer. A metal complex's saddle is raised as its reactants are, and any other by the mean of its two sides. There are no hydrogen bonds between unlike species, so NH3 and H2O are hindered too much. In 5678 of our rev-vdW-DF2 calculations of a fragment or a saddle in a layer of another, made after this rule was chosen, the mean rise was 0.52 eV, and 0.80 eV by this rule, whose mean error was 0.50 eV (77% of the rises' mean size). 40% of those layers were of O, CO, Cl or F, and 75% on pure metals. A full layer can jam, since a step's products need their whole size in it, which can give a false lack of growth. Growth can be very sensitive to those sizes: making one residue 7% smaller cut one cycle's a hundredfold, and giving fragments that differ only in H their own sizes, in place of one, moved some onsets by over 200 K, in several functionals alike. The model also assumes that H crowds only H, that bare metal atoms crowd only each other, that a co-reactant's own O, N, halogen, Si, B, Al or Zn species crowd only each other (but for O beside a halide or oxide precursor), and that all the rest crowd each other. In DFT's layers those groups do crowd each other. The assumption stands in for a real layer's defects and for reactions on top of it, so the groups' amounts can add up to more than a real face holds. One further run has a single group."}, "checks_against_measurements": ["This model missed our pass mark against published processes (70% of each outcome right, and temperatures within 50 K, better than guessing their median and 75% in order). So did an earlier version, whose cases guided its changes. It ran at its own doses, on flat faces, and is fitted to no case, but wasn't built blind to any. Growth counted, self-limited or not, at any temperature that the paper tried, unless one foreign solid stayed favoured. The figures are rev-vdW-DF2's. Its new cases are too few for a pass. Of 6 processes that grew the metal, it grew it in 3, but all of those are just old cases with one more dose. In 6 that grew an oxide or a nitride, it grew no metal, but nothing else either. For 7 precursors, its temperatures of decomposition were a mean 219 K from the published ones (42% of the absolute temperature; +162 K with its sign), or 120 K (23%; +40 K) if their carbon can become graphite, against 85 K for guessing their median. Many of the published ones are only upper bounds, and one is disputed. On the old cases, which are no test of the changes, it grew the metal in 19 of the 24 that did (RPBE in 4, and rev-vdW-DF2 in 2 if every adsorbate crowds every other), and wrongly in 3 of the 11 that didn't. It was off by 78 K (16%; +58 K) in 18 lowest reported temperatures of growth, against 47 K for guessing, and by 267 K (50%; +255 K) in 8 of decomposition, or 126 K (24%; +37 K) with graphite, against 86 K. Temperatures outside 50 to 650 °C count as those ends, and without graphite 9 of the 15 precursors didn't decompose below 650 °C. Most of the processes that grew the metal burn the ligands of Ru, Rh or Ir, and none confirms the model's growth from a chloride, or of a silicide or an aluminide.", "The model also missed our pass mark on published processes for Co, Cu, Ni, Pt, W and four nitrides, with no silicide or aluminide among them. They were listed beforehand, but the model was then changed after runs on closely related cycles, and a few weren't calculated. In rev-vdW-DF2 it grew the metal in 13 of 15 that did (7 if every adsorbate crowds every other, and 4 in RPBE), though two of those were only a Cu precursor's own decomposition. The count stayed at 13 until more of nitrogen's steps were added, which made it 14, but that came after these results had been seen, so the gain is no test. It grew the metal in just 2 of 12 more that had been set aside as poorer tests. It grew a conducting nitride in 2 of 10 that did, and only from 450 °C. Of 28 that gave an oxide, another nitride or nothing, it wrongly grew the conductor in 11 (4 with that crowding), and nothing in 14. With O₂ or O₃ as the only co-reactant, all 12 processes of Co, Cu, Ni and W really gave oxides, but it gave the metal in 7. It was off by a mean 122 K (23% of the absolute temperature; +89 K with its sign) in 11 lowest reported temperatures of growth, most of all on the nitrides, against 79 K for guessing their median. In 11 temperatures of decomposition, many only bounds and none on Cu or Ni, it was off by 264 K (51%; +264 K), or 135 K (26%; +84 K) with graphite, against 66 K. Those figures count as 650 °C the 2 that didn't grow below that, and the 7 that didn't decompose (1 with graphite).", "Against the tabulated enthalpies of 26 whole reactions of 12 precursors (halides, carbonyls and RuO₄), for each molecule of precursor, the mean absolute error was 1.57 eV (47% of the mean size) in rev-vdW-DF2, 1.59 (47%) in r²SCAN+rVV10, 1.94 (57%) in optB88-vdW and 1.76 (52%) in RPBE. Every one was too far uphill in every method, so the methods' spread doesn't show this error. VASP repeated three of them in all but RPBE, and was a further 0.05 to 0.36 eV uphill (2% to 13% of the error). In rev-vdW-DF2, 93 differences between them of over 0.3 eV (5.1 on average) were 15% off, and 95% had the right sign. So rev-vdW-DF2 missed our pass mark (0.5 eV and 15%). For 3 that burn two precursors' ligands, the mean absolute error was 5.53 eV (8.9% of the mean size) in rev-vdW-DF2, 4.46 (7.1%) in r²SCAN+rVV10, 5.67 (9.1%) in optB88-vdW and 4.88 (7.8%) in RPBE. So rev-vdW-DF2 missed our pass mark (the same).", "Against 15 barriers of small molecules on Ru, Rh, Ir and NiAl, derived from measurements (three are those of functionals that match molecular beams, one of them RPBE), the mean absolute error was 0.41 eV (46% of the mean size) in rev-vdW-DF2, 0.50 (55%) in r²SCAN+rVV10, 0.35 (39%) in optB88-vdW and 0.16 (18%) in RPBE. On average rev-vdW-DF2 put the 7 from the gas 0.56 eV (77%) too low, the 5 splittings on the surface 0.29 eV (31%) too low and the 3 recombinations 0.28 eV (22%) too high. In rev-vdW-DF2, 29 differences between them of over 0.2 eV (0.87 on average) were 58% off, and 86% had the right sign. So rev-vdW-DF2 missed our pass mark (0.2 eV and 25%, with differences under 50% off and 85% right in sign). RPBE met it. Trends between faces are barely tested. No measured case had a halogen, a precursor or a large ligand, or was on Mo or a silicide.", "Against 9 binding energies of H, O and small molecules on Ru, Rh and Ir, derived from measurements, the mean absolute error was 0.33 eV (29% of the mean size) in rev-vdW-DF2, 0.49 (43%) in r²SCAN+rVV10, 0.33 (29%) in optB88-vdW and 0.29 (25%) in RPBE. In rev-vdW-DF2, all of them were too strong. RPBE's error is mostly that of NH₃ and two alkanes, which it binds too weakly or not at all. In rev-vdW-DF2, 7 differences between them of over 0.2 eV (0.61 on average) were 25% off, and 100% had the right sign. So rev-vdW-DF2 missed our pass mark (0.2 eV and 25%, with differences under 50% off and 85% right in sign). Trends between faces are barely tested. No measured case had a halogen, a precursor or a large ligand, or was on Mo or a compound."], "this_network": {"fragments": 36, "steps": {"with a saddle": 40, "with no saddle on their lowest proposed path": 3, "with an estimated top": 8, "dropped, since a fragment of theirs falls apart by itself": 4, "left out for want of a value": 1}, "layers": 9, "left_out": ["Zn(C2H5)2Cl* + WCl4* → W(C2H5)Cl4* + Zn(C2H5)Cl*"]}, "how_steps_are_given": "Each functional's list is the reaction energy and the barrier (electronic, in eV), and log10 of the rate constant per second at 200, 300 and 400 °C. All are for the bare face, and count from reactants that lie apart, so crowding changes them. A rate is the constant times each reactant's coverage, and a landing's is for one site at its dose's pressure. The bonds and the prefactor are rev-vdW-DF2's, and the prefactor goes with the electronic barrier at 300 °C. The lists of fastest steps rank only scissions, chosen transfers and desorption, and not additions or most other reverse steps, which may be faster.", "cycle": {"simulation": "rev-vdW-DF2's at 400 °C", "outcome": "no growth of W, with solid C favoured", "route": "A closed route for one unit of film, which doesn't run at any useful rate. It's pieced together from the commonest steps in any of that simulation's cycles, with a preference for taking up a co-reactant and for ordinary by-products.", "net": {"reaction": "WCl5(g) + 5 Zn(C2H5)2(g) → W(s) + 5 Zn(C2H5)Cl(g) + 5 C2H4(g) + 5/2 H2(g)", "electronic energy, and free energy at 200, 300 and 400 °C with each gas at 1 bar, in eV": {"rev-vdW-DF2": [0.03, -4.88, -5.74, -6.61], "r²SCAN+rVV10": [0.41, -4.49, -5.36, -6.23], "optB88-vdW": [0.08, -4.82, -5.69, -6.56], "RPBE": [-0.47, -5.38, -6.25, -7.11]}, "agreement": "The functionals agree on the sign at 300 °C, where they differ by up to 0.89 eV, or 15% of its mean size.", "by_other_methods": {"about": "Enthalpy at 298 K, partly from measurement. The gases and the solid's free atoms are in each method, in Gaussians, with rev-vdW-DF2's vibrations. The atoms condense by their elements' measured enthalpies of sublimation (CRC Handbook, 2000), and a compound forms from its elements in rev-vdW-DF2. It has no spin–orbit coupling, whose lowering of a heavy atom would put deposition further downhill. No rate or simulation uses it. Against the tabulated enthalpies of 12 reductions of gaseous halides and oxides by H₂, the mean absolute error was 0.46 eV (20% of the mean size) in ωB97M-V, 0.55 (23%) in ωB97M(2) and 0.35 (15%) in CCSD(T). So ωB97M-V missed our pass mark (0.5 eV and 15%). On the 26 reactions by which the slabs' methods were checked, the mean absolute error was 0.72 eV (21% of the mean size) in ωB97M-V, 0.85 (25%) in ωB97M(2) and 0.32 (9.4%) in CCSD(T). On the 3 that burn ligands, the mean absolute error was 1.68 eV (2.7% of the mean size) in ωB97M-V, 1.68 (2.7%) in ωB97M(2) and 0.32 (2.1%) in CCSD(T) (on the 1 that gave a value). No scored case had Rh or Ir.", "enthalpy_at_25_°C_eV": {"CCSD(T)": -1.33, "ωB97M-V": -1.58, "ωB97M(2)": -0.87}}}, "doses": [{"dose": "WCl5", "sum": "WCl5(g) → W(s) + 5 Cl*", "steps": [{"step": "WCl5(g) → WCl5*", "rev-vdW-DF2": [-5.7, 0.0, 3.6, 3.6, 3.6], "r²SCAN+rVV10": [-6.14, 0.0, 3.6, 3.6, 3.6], "optB88-vdW": [-5.54, 0.0, 3.6, 3.6, 3.6], "RPBE": [-3.6, 0.0, 3.6, 3.6, 3.6]}, {"step": "WCl5* → WCl4* + Cl*, with no saddle by assumption", "note": "Many starts of WCl5* fell apart as they relaxed on the learned potential PET-MAD, so the simulation lets it split and rejoin with no saddle, beside any path that has one. DFT didn't test that.", "reaction_energy_eV": {"rev-vdW-DF2": -0.87, "r²SCAN+rVV10": -0.96, "optB88-vdW": -0.84, "RPBE": -0.74}}, {"step": "WCl4* → WCl3* + Cl*", "note": "In DFT further bonds parted beyond its top.", "rev-vdW-DF2": [-0.52, 0.02, 12.6, 12.6, 12.6], "r²SCAN+rVV10": [-0.58, 0.0, 12.8, 12.8, 12.8], "optB88-vdW": [-0.53, 0.03, 12.5, 12.5, 12.6], "RPBE": [-0.84, 0.07, 12.1, 12.2, 12.3], "bonds_at_the_saddle": "W–Cl 2.79 Å", "log10_prefactor": 12.8}, {"step": "WCl3* → WCl2* + Cl*", "rev-vdW-DF2": [-0.89, 0.41, 8.5, 9.3, 9.8], "r²SCAN+rVV10": [-1.0, 0.43, 8.3, 9.1, 9.6], "optB88-vdW": [-0.84, 0.41, 8.5, 9.3, 9.8], "RPBE": [-0.68, 0.56, 6.9, 7.9, 8.6], "bonds_at_the_saddle": "W–Cl 2.46 Å", "log10_prefactor": 12.8}, {"step": "WCl2* → WCl* + Cl*", "rev-vdW-DF2": [0.08, 0.74, 5.3, 6.7, 7.7], "r²SCAN+rVV10": [-0.05, 0.8, 4.7, 6.2, 7.3], "optB88-vdW": [0.09, 0.75, 5.3, 6.7, 7.7], "RPBE": [-0.1, 0.79, 4.8, 6.3, 7.3], "bonds_at_the_saddle": "W–Cl 3.09 Å", "log10_prefactor": 13.2}, {"step": "WCl* → W* + Cl*", "rev-vdW-DF2": [-0.03, 0.47, 7.5, 8.4, 9.0], "r²SCAN+rVV10": [-0.03, 0.55, 6.6, 7.6, 8.3], "optB88-vdW": [0.03, 0.49, 7.3, 8.2, 8.8], "RPBE": [0.32, 0.77, 4.3, 5.7, 6.7], "bonds_at_the_saddle": "W–Cl 2.92 Å", "log10_prefactor": 12.5}, {"step": "W* → W(s)", "reaction_energy_eV": {"rev-vdW-DF2": -1.3, "r²SCAN+rVV10": -1.36, "optB88-vdW": -1.22, "RPBE": -1.2}}]}, {"dose": "Zn(C2H5)2", "sum": "5 Zn(C2H5)2(g) + 5 Cl* → 5 Zn(C2H5)Cl(g) + 5 C2H4(g) + 5/2 H2(g)", "steps": [{"step": "Zn(C2H5)2(g) → Zn(C2H5)2*", "times": "5", "rev-vdW-DF2": [-1.81, 0.0, 4.9, 4.8, 4.8], "r²SCAN+rVV10": [-2.24, 0.0, 4.9, 4.8, 4.8], "optB88-vdW": [-1.8, 0.0, 4.9, 4.8, 4.8], "RPBE": [-0.56, 0.0, 4.9, 4.8, 4.8]}, {"step": "Zn(C2H5)2* → Zn(C2H5)* + C2H5*, with no saddle by assumption", "times": "5", "note": "Many starts of Zn(C2H5)2* fell apart as they relaxed on the learned potential PET-MAD, so the simulation lets it split and rejoin with no saddle, beside any path that has one. DFT didn't test that.", "reaction_energy_eV": {"rev-vdW-DF2": -0.83, "r²SCAN+rVV10": -0.89, "optB88-vdW": -0.72, "RPBE": -0.86}}, {"step": "Zn(C2H5)* + Cl* → Zn(C2H5)Cl(g)", "times": "5", "note": "No minimum was found for Zn(C2H5)Cl*, whose pieces stand for it.", "rev-vdW-DF2": [2.53, 2.53, -10.0, -5.5, -2.3], "r²SCAN+rVV10": [2.9, 2.9, -13.9, -8.7, -5.0], "optB88-vdW": [2.51, 2.51, -9.7, -5.2, -2.1], "RPBE": [1.57, 1.57, 0.3, 3.0, 4.9], "log10_prefactor": 16.8}, {"step": "C2H5* → C2H4* + H*", "times": "5", "rev-vdW-DF2": [-0.65, 0.26, 11.2, 11.5, 11.7], "r²SCAN+rVV10": [-0.79, 0.26, 11.2, 11.5, 11.7], "optB88-vdW": [-0.59, 0.31, 10.7, 11.1, 11.4], "RPBE": [-0.55, 0.31, 10.7, 11.1, 11.4], "bonds_at_the_saddle": "C–H 1.52 Å", "log10_prefactor": 13.8}, {"step": "C2H4* → C2H4(g)", "times": "5", "rev-vdW-DF2": [1.88, 1.88, -3.1, 0.4, 2.8], "r²SCAN+rVV10": [2.23, 2.23, -6.9, -2.7, 0.2], "optB88-vdW": [1.7, 1.7, -1.3, 1.9, 4.1], "RPBE": [1.05, 1.05, 5.6, 7.6, 9.0], "log10_prefactor": 16.9}, {"step": "2 H* → H2*", "times": "5/2", "rev-vdW-DF2": [1.03, 1.07, 2.5, 4.6, 6.0], "r²SCAN+rVV10": [1.21, 1.23, 0.6, 3.0, 4.8], "optB88-vdW": [1.0, 1.05, 2.8, 4.7, 6.1], "RPBE": [1.01, 1.06, 2.7, 4.7, 6.1], "bonds_at_the_saddle": "H–H 1.05 Å", "log10_prefactor": 14.0}, {"step": "H2* → H2(g)", "times": "5/2", "rev-vdW-DF2": [0.43, 0.43, 10.3, 11.0, 11.5], "r²SCAN+rVV10": [0.58, 0.58, 8.8, 9.7, 10.4], "optB88-vdW": [0.37, 0.37, 11.0, 11.5, 11.9], "RPBE": [0.25, 0.25, 12.2, 12.6, 12.8], "log10_prefactor": 14.8}]}]}, "competing_reactions": {"fastest_steps_of_each_reactant_and_ligand": {"WCl5*": [{"step": "WCl5* → WCl4* + Cl*, with no saddle by assumption", "values": "as above"}, {"step": "WCl5* + Zn* → WCl4* + ZnCl*", "note": "Its top isn't a converged saddle, but is held where a learned potential's was.", "rev-vdW-DF2": [-0.34, 0.03, 11.9, 12.0, 12.0], "r²SCAN+rVV10": [-0.37, 0.1, 11.1, 11.3, 11.5], "optB88-vdW": [-0.37, 0.01, 12.1, 12.1, 12.2], "RPBE": [-0.31, 0.06, 11.6, 11.7, 11.8], "log10_prefactor": 12.3}, {"step": "WCl5* → WCl4* + Cl*", "rev-vdW-DF2": [-0.87, 0.1, 11.7, 11.9, 12.0], "r²SCAN+rVV10": [-0.96, 0.07, 12.1, 12.2, 12.3], "optB88-vdW": [-0.84, 0.11, 11.6, 11.8, 12.0], "RPBE": [-0.74, 0.13, 11.4, 11.6, 11.8], "bonds_at_the_saddle": "W–Cl 2.78 Å", "log10_prefactor": 12.8}, {"step": "WCl5* → WCl5(g)", "rev-vdW-DF2": [5.7, 5.7, -41.7, -31.3, -24.0], "r²SCAN+rVV10": [6.14, 6.14, -46.4, -35.2, -27.3], "optB88-vdW": [5.54, 5.54, -40.0, -29.9, -22.8], "RPBE": [3.6, 3.6, -19.3, -12.8, -8.3], "log10_prefactor": 18.8}], "Zn(C2H5)2*": [{"step": "Zn(C2H5)2* → Zn(C2H5)* + C2H5*", "rev-vdW-DF2": [-0.83, 0.02, 12.4, 12.4, 12.5], "r²SCAN+rVV10": [-0.89, 0.07, 11.8, 11.9, 12.0], "optB88-vdW": [-0.72, 0.0, 12.6, 12.6, 12.6], "RPBE": [-0.86, 0.0, 12.8, 12.7, 12.7], "bonds_at_the_saddle": "Zn–C 2.71 Å", "log10_prefactor": 12.6}, {"step": "WCl5* + Zn(C2H5)2* → Zn(C2H5)2Cl* + WCl4*", "note": "Its top isn't a converged saddle, but is held where a learned potential's was.", "rev-vdW-DF2": [0.81, 0.81, 5.1, 6.7, 7.9], "r²SCAN+rVV10": [0.99, 0.99, 3.2, 5.2, 6.4], "optB88-vdW": [0.72, 0.72, 6.0, 7.5, 8.5], "RPBE": [0.49, 0.59, 5.6, 6.7, 7.5], "log10_prefactor": 13.9}, {"step": "Zn(C2H5)2* → Zn(C2H5)2(g)", "rev-vdW-DF2": [1.81, 1.81, -1.8, 1.5, 3.7], "r²SCAN+rVV10": [2.24, 2.24, -6.3, -2.3, 0.6], "optB88-vdW": [1.8, 1.8, -1.7, 1.5, 3.8], "RPBE": [0.56, 0.56, 11.5, 12.4, 13.1], "log10_prefactor": 17.4}], "C2H5*": [{"step": "C2H5* → C2H4* + H*", "values": "as above"}, {"step": "C2H5* → CH3CH* + H*", "rev-vdW-DF2": [-0.49, 0.44, 9.7, 10.3, 10.7], "r²SCAN+rVV10": [-0.58, 0.46, 9.5, 10.2, 10.6], "optB88-vdW": [-0.45, 0.48, 9.2, 9.9, 10.4], "RPBE": [-0.44, 0.5, 9.1, 9.8, 10.3], "bonds_at_the_saddle": "C–H 1.64 Å", "log10_prefactor": 14.2}, {"step": "C2H5* → CH2* + CH3*", "rev-vdW-DF2": [-0.6, 1.15, 2.4, 4.4, 5.9], "r²SCAN+rVV10": [-0.73, 1.25, 1.3, 3.5, 5.1], "optB88-vdW": [-0.55, 1.13, 2.6, 4.6, 6.1], "RPBE": [-0.5, 1.17, 2.2, 4.3, 5.8], "bonds_at_the_saddle": "C–C 2.11 Å", "log10_prefactor": 14.6}]}, "the_precursor_alone": {"about": "One dose and purge of the precursor on the clean face at 400 °C, in rev-vdW-DF2's simulation.", "gases_given_off_less_taken_up_per_nm2": {"WCl5(g)": -5.9, "WCl4(g)": 4.0, "Cl2(g)": 1.4}, "left_on_each_nm2": {"Cl*": 10}, "doubt": "For its gases to leave at 400 °C, the model's crowding has to weaken their binding: WCl4's by at least 2.8 eV and Cl2's by at least 3.4 eV. On a real face they may stay, or react in another way.", "one_of_its_routes": "WCl5(g) → WCl4(g) + Cl*", "steps": [{"step": "WCl5(g) → WCl5*", "values": "as above"}, {"step": "WCl5* → WCl4* + Cl*, with no saddle by assumption", "values": "as above"}, {"step": "WCl4* → WCl4(g)", "rev-vdW-DF2": [5.45, 5.45, -38.6, -28.6, -21.7], "r²SCAN+rVV10": [5.6, 5.6, -40.1, -29.9, -22.8], "optB88-vdW": [5.3, 5.3, -36.9, -27.3, -20.5], "RPBE": [3.36, 3.36, -16.3, -10.2, -6.0], "log10_prefactor": 19.3}]}, "by_thermodynamics": {"about": "Each reactant's most favourable overall reaction by itself or with the film, whatever its rate, among the calculated solids and this network's gases, by rev-vdW-DF2's free energy at 300 °C.", "WCl5": "none", "Zn(C2H5)2": {"reaction": "4 W(s) + Zn(C2H5)2(g) → 4 WC(s) + Zn(s) + 5 H2(g)", "electronic energy, and free energy at 200, 300 and 400 °C with each gas at 1 bar, in eV": {"rev-vdW-DF2": [-1.54, -4.38, -4.76, -5.14], "r²SCAN+rVV10": [-1.21, -4.05, -4.43, -4.82], "optB88-vdW": [-1.36, -4.2, -4.58, -4.96], "RPBE": [0.39, -2.46, -2.83, -3.22]}, "agreement": "The functionals agree on the sign at 300 °C, where they differ by up to 1.93 eV, or 47% of its mean size."}}, "decomposition_in_the_gas": {"method": "Single points in Gaussian bases in our DFT code, on PBE0-D3(BJ) structures, for the single steps that a search with the learned potential OrbMol-v2 found likeliest. Saddles have transition-state theory's rates, and bonds that break without one a ceiling, from rejoining at every collision. The rates are for 10 Pa of the vapour in 100 Pa of N2, and are forward ones alone, so less is lost where the products rejoin. Surfaces, chains and routes of several steps aren't counted, and can be far faster. Against 5 measured rates of silanes' and aluminium alkyls' eliminations at high pressure, the rates were off by a mean factor of 18.1 in ωB97M-V, 19.8 in PBE0-D3(BJ) and 86.0 in r²SCAN-D4. As free-energy barriers, in ωB97M-V, 8 differences between them of over 0.2 eV (0.68 on average) were 29% off, and 100% had the right sign. So ωB97M-V missed our pass mark (tenfold, with differences under 50% off and 85% right in sign). No transition metal's rate was checked, nor the slowing at low pressure. These rates aren't in the simulation.", "WCl5": {"fastest_at_400_°C": "WCl5 → WCl4 + Cl", "log10 of a ceiling on the calculated channels' forward rate per second at 200, 300 and 400 °C": {"ωB97M-V": [-11.3, -6.5, -3.4], "PBE0-D3(BJ)": [-12.7, -7.7, -4.2], "r²SCAN-D4": [-14.1, -8.8, -5.2], "ωB97M(2)": [-12.9, -7.8, -4.4], "CCSD(T)": [-11.7, -6.9, -3.6]}}, "Zn(C2H5)2": {"fastest_at_400_°C": "Zn(C2H5)2 → Zn(C2H5) + C2H5", "doubts": ["The total lacks Zn(C2H5)2 → Zn(CH3CH) + C2H6, which has no rate but may be faster."], "log10 of a ceiling on the calculated channels' forward rate per second at 200, 300 and 400 °C": {"ωB97M-V": [-8.5, -4.7, -1.7], "PBE0-D3(BJ)": [-8.0, -4.0, -0.7], "r²SCAN-D4": [-6.4, -2.9, 0.0], "ωB97M(2)": [-8.7, -5.0, -2.1], "CCSD(T)": [-8.4, -4.7, -2.1]}}}}, "simulated_growth": {"about": "Simulated every 25 °C. Growth is the metal's atoms a nm² in the last cycle, and counts from 0.15. It's unlimited, as in chemical vapour deposition, if it's over 30 or if a dose of the precursor by itself still deposits over a quarter as much after 200 to 1,900 s of it, on the shared steps, which lack any traps or routes that this cycle's add. That deposit may then still be changing, by tenfold or more. What one reactant deposits otherwise is named at about that share, and etching is a net loss of the metal. Such rates assume an endless supply of gas. Self-limited growth needn't be saturated, since the cycle may clear the residues that stop a reactant by itself. A window is where growth is self-limited, the metal's share of the deposit is within 9 at.% of the film's, the precursor doesn't go on depositing with its residues, and no foreign solid is named. One is named only if it's favoured at the end of every dose (in unlimited growth, of the precursor's), among the elements and the incomplete set of compounds, nearly all binary, that were calculated. The face also has to hold over one atom a nm² of each of its foreign elements, even if only in whole ligands, so a solid may be favoured within a window too. Of several, the one that gains most for each of its atoms is named, though another may be more stable. All four functionals put every checked deposition from a halide, a carbonyl or RuO4 too far uphill, by about half of its enthalpy's mean size, so a lack of growth, or etching, may be false even where they agree.", "doubt": "WCl4 or Zn leaves as fast as its vapour pressure in the model allows at 125 °C in rev-vdW-DF2; 75 and 200 °C in r²SCAN+rVV10; 150 °C in optB88-vdW. That rate is an upper bound, and the pressure can be several powers of ten off, so any etching, onset or end of growth there is unsure.", "rev-vdW-DF2": {"outcomes": {"50 to 650 °C": "no growth of W, with solid C favoured"}, "°C": [100, 150, 200, 250, 300, 350, 400], "W in a cycle": [0, 0, 0, 0, 0, 0, 0], "W from the precursor alone": [0, 0, 0, 0, 0, 0, 0], "still_changing_in_the_last_cycle": "50 °C", "earlier_cycles_that_did_grow_where_the_last_doesn't,_if_ten_or_more": {"50 °C": 89}, "at_400_°C_where_the_cycles_give_no_growth": {"left_on_each_nm2": {"C2*": 7.0, "Zn(C2H5)*": 1.8}}}, "r²SCAN+rVV10": {"outcomes": {"50 °C": "self-limited growth, off the film's composition, with solid C favoured", "75 to 650 °C": "no growth of W, with solid C favoured"}, "°C": [100, 150, 200, 250, 300, 350, 400], "W in a cycle": [0, 0, 0, 0, 0, 0, 0], "Zn in a cycle": [0, 0, -0.043, 0, 0, 0, 0], "W from the precursor alone": [0, 0, 0, 0, 0, 0, 0], "still_changing_in_the_last_cycle": "50 to 75 °C", "earlier_cycles_that_did_grow_where_the_last_doesn't,_if_ten_or_more": {"75 °C": 85, "100 °C": 20}}, "optB88-vdW": {"outcomes": {"50 to 650 °C": "no growth of W, with solid C favoured"}, "°C": [100, 150, 200, 250, 300, 350, 400], "W in a cycle": [0, 0, 0, 0, 0, 0, 0], "W from the precursor alone": [0.0057, 0.015, 0, 0, 0, 0, 0], "at_400_°C_where_the_cycles_give_no_growth": {"left_on_each_nm2": {"C2*": 7.0, "Zn(C2H5)*": 3.8}}}, "RPBE": {"outcomes": {"50 to 250 °C": "no growth of W", "275 to 650 °C": "no growth of W, with solid C favoured"}, "°C": [100, 150, 200, 250, 300, 350, 400], "W in a cycle": [0, 0, 0, 0, 0, 0, 0], "W from the precursor alone": [0, 0, 0, 0, 0, -0.014, -0.4], "at_400_°C_where_the_cycles_give_no_growth": {"left_on_each_nm2": {"C2*": 7.0, "Zn(C2H5)*": 0.16}}}, "rev-vdW-DF2, if every adsorbate crowds every other": {"50 to 125 °C": "no growth of W", "150 to 175 °C": "no growth of W, with solid WCl4 favoured", "200 to 275 °C": "no growth of W, with solid WCl3 favoured", "300 to 525 °C": "no growth of W", "550 to 600 °C": "no growth of W, with solid C favoured", "625 to 650 °C": "no growth of W, with solid WC favoured"}, "rev-vdW-DF2, if a metal atom can join or leave the film with one halogen, as at a kink": {"50 to 650 °C": "no growth of W, with solid C favoured"}}, "one_simulated_cycle": {"about": "Cycle 100 of rev-vdW-DF2's simulation at 400 °C, on each nm². Only the largest amounts are given.", "doses": [{"dose": "WCl5", "gases_given_off_less_taken_up": {}, "left_after_its_purge": {"C2*": 7.0, "Zn(C2H5)*": 1.8}}, {"dose": "Zn(C2H5)2", "gases_given_off_less_taken_up": {}, "left_after_its_purge": {"C2*": 7.0, "Zn(C2H5)*": 1.8}}]}, "simulated_window_up_to_400_°C": {"rev-vdW-DF2": "none", "r²SCAN+rVV10": "none", "optB88-vdW": "none", "RPBE": "none", "agreement": "No functional has one.", "rev-vdW-DF2, if every adsorbate crowds every other": "none", "rev-vdW-DF2, if the steps whose tops weren't found have no barrier": "none", "rev-vdW-DF2, if a metal atom can join or leave the film with one halogen, as at a kink": "none", "self-limited growth, without the window's other conditions": {"rev-vdW-DF2": "none", "r²SCAN+rVV10": "50 °C", "optB88-vdW": "none", "RPBE": "none"}}}